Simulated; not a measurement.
{"formula": "GdCuO2", "space_group": "R-3m", "property": "surface energy and band edges", "of": {"face": "(1 1 -2 0)", "termination": "GdCuO2, with GdCuO2 at 1.81 Å beneath it as cut"}, "method": {"name": "r²SCAN on a slab, with HSE06 for the band edges that are marked so", "program": "dft", "known_error": "Magnets with a gap are untested, and on ten faces of other crystals ionisation energies were on average 0.8 eV too low in r²SCAN and 0.4 eV off in HSE06, and up to 1.7 and 1.1 too low."}, "notes": ["The slab was started in the crystal's magnetic order, and no other was tried at the face.", "The band edges are the crystal's own, and leave out the face's states in the gap.", "The moments are sizes, for each element's outermost atoms, however deep those lie. Each is within a sphere whose radius is about 0.4 of its atom's shortest bond, so a change in that bond at the face changes the value by that alone.", "The cut breaks 11.3 Gd–O (2.33 Å) bonds per nm², for the two new faces together.", "The slab's atoms weren't shaken in DFT, so any distortion that orders the orbitals at the face may have been missed. In our tests with a U on six faces whose ions have a choice of orbitals, shaking lowered two surface energies, by 12 and 23%.", "The slab is bare and stoichiometric. A learned potential (PET-OMat, with Tb for Gd) chose its cut and starting positions, from which r²SCAN relaxed it, with its middle held. A reconstruction may have been missed.", "The remaining notes are on the crystal's structure and ground state.", "r²SCAN binds monovalent Cu in oxides too weakly against divalent Cu and the metal, by about 0.1 eV for each Cu atom in our test against measurement. So it makes Cu₂O unstable against CuO and Cu, though the real one is stable.", "The gap in r²SCAN is typically 20 to 30% too narrow, by our tests.", "r²SCAN can choose the wrong magnetic order, or give one to a crystal that really has none."], "caution": "Some of these results are doubtful; see the notes after them.", "values": {"surface_energy_J_per_m2": 1.03, "ionisation_energy_eV": 4.2, "electron_affinity_eV": 1.28, "ionisation_energy_hse06_eV": 4.8, "electron_affinity_hse06_eV": 0.91, "gap_at_face_eV": 2.29, "filled_surface_states_above_valence_top_eV": 0.42, "empty_surface_states_below_conduction_bottom_eV": 0.21, "tensile_surface_stress_averaged_over_directions_N_per_m": -0.3, "outer_atoms_move_out_from_slab_middle_A": {"O": -0.13, "Cu": -0.19, "Gd": -0.18}, "moment_within_spheres_of_topmost_atoms_μB": {"Gd": 6.79}, "their_moment_within_spheres_in_the_crystal_μB": {"Gd": 6.86}}, "structure": {"cell": {"a": 3.612, "c": 16.998}, "sites": [["Gd", "3a", 0, 0, 0], ["Cu", "3b", 0, 0, 0.5], ["O", "6c", 0, 0, 0.3939]], "relaxed_in": "r²SCAN", "starting_structure": "a calculated one, made by putting other elements into a structure from the Materials Project or the Crystallography Open Database and relaxing it with the learned potential PET-OMat", "slab": {"atoms": 72, "thickness_A": 16.3, "surface_cell": {"a": 6.26, "b": 11.52, "gamma": 100.4}}}, "ground_state": {"method": "r²SCAN", "program": "dft", "energy_above_hull_meV_per_atom": 22, "magnetic_order": "antiferromagnetic"}, "notes_on_the_results": {"notes": ["The lowest of the face's empty states lies only 1.49 eV under the vacuum level, and so may reach well outside the face."]}, "run_times": {"this_property": ["The learned potential PET-OMat, first guess at the structure, which DFT may not use (8 atoms): 7 s on 4 vCPUs (Intel Xeon).", "The learned potential PET-OMat, screening and relaxations of candidate slabs, 3 runs (at most 96 atoms): from 41 s (1 face) to 4.0 min (12 faces) on 16 vCPUs, summing to 6.3 min.", "r²SCAN relaxation in a fixed cell (32 atoms, 9 k-points, spin-polarised, cell with vacuum, 4 steps): 94 s on 4 vCPUs (AMD EPYC 9R45).", "r²SCAN relaxation in a fixed cell, 7 runs (spin-polarised, cell with vacuum): from 30 s (48 atoms, 6 k-points, 5 steps) to 5.3 min (80 atoms, 10 k-points, 7 steps) on 16 vCPUs, summing to 13 min.", "r²SCAN single point, 3 runs (spin-polarised): from 18 s (8 atoms, 108 k-points) to 80 s (32 atoms, 12 k-points, cell with vacuum) on 4 vCPUs, summing to 2.0 min.", "r²SCAN single point, 12 runs (spin-polarised): from 7 s (16 atoms, 72 k-points) to 2.9 min (80 atoms, 12 k-points, cell with vacuum) on 16 vCPUs, summing to 11 min.", "r²SCAN single point with band energies, 4 runs (spin-polarised, cell with vacuum): from 89 s (72 atoms, 8 k-points, bands at 17 k-points) to 4.8 min (80 atoms, 12 k-points, bands at 21 k-points) on 16 vCPUs, summing to 13 min.", "r²SCAN single point with band energies (8 atoms, 64 k-points, bands at 1 k-point, spin-polarised): 10 s on 4 vCPUs (Intel Xeon).", "HSE06 single point with band energies (8 atoms, 64 k-points, bands at 2 k-points, spin-polarised): 29 s on 16 vCPUs (AMD EPYC).", "HSE06 single point, 4 runs (4 k-points, spin-polarised, cell with vacuum): from 46 s (32 atoms) to 2.9 min (48 atoms) on 16 vCPUs, summing to 8.5 min.", "Together these used 14 vCPU-hours.", "These runs were for 4 cuts of its faces together."]}}